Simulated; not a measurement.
{"formula": "MnNiSb", "space_group": "F-43m", "property": "the paramagnet's gap, local moments and mass enhancement, from its d electrons' repulsion", "method": {"name": "DFT+DMFT, starting from the crystal as relaxed in r²SCAN", "program": "w2dynamics 1.1.5; Quantum ESPRESSO 7.5; TRIQS 4.0.2", "settings": {"double_counting": "fixed", "bands": "pbesol", "kelvin": 600, "anion_u": true}, "run_in": "PBEsol+DMFT at 600 K with a fixed double counting", "by_quantity": ["band gap: PBEsol+DMFT at 600 K with a fixed double counting, paramagnetic"], "in_general": "Dynamical mean-field theory solves open d shells' density–density repulsion by quantum Monte Carlo, without magnetic order, spin–orbit coupling or correlations between atoms. It starts from DFT, with a fixed U lowering anions' p levels. U is from linear response (±0.5 eV), and J 70% of the atom's. Gaps are mostly within 1 eV of measurement (Fe₂O₃'s is nearly doubled), γ within about threefold. Some Mott insulators stay metallic. This calculation starts from PBEsol's bands. In our tests its gaps on r²SCAN's and PBEsol's bands differed by up to about 0.8 eV, either way. On r²SCAN's its γ was lower in 9 of 10 metals, typically by 15%, and so further below measurement in 8. On r²SCAN's bands over a third of the high-spin oxides of Mn, Fe and Co didn't settle, and so got no values. On PBEsol's, the fluoride MnF₂'s gap is 2 to 4 eV too narrow. Quantum ESPRESSO gives the bands and U. TRIQS gives the orbitals and lattice sums, and w2dynamics the Monte Carlo, which TRIQS repeats. Our own scripts run the loop, fit the self-energy, and derive gaps, masses and γ.", "caveats": ["Hund's coupling, the double counting and the use of a U on anions were chosen here to suit measured gaps, masses and heat capacities, perhaps including this crystal's."]}, "structure": {"cell": {"a": 5.89}, "sites": [["Mn", "4a", 0, 0, 0], ["Ni", "4c", 0.25, 0.25, 0.25], ["Sb", "4b", 0.5, 0.5, 0.5]], "relaxed_in": "r²SCAN", "starting_structure": "a measured one from the Crystallography Open Database"}, "values": {"paramagnet's_state_by_DMFT_(insulator_semimetal_bad_metal_damped_metal_or_Fermi_liquid)": "bad metal", "paramagnet's_gap_by_DMFT_in_eV": 0, "magnetic_ions'_share_of_the_states_at_the_poorer_edge_of_the_gap_by_DMFT_taken_as_0_if_there_is_no_gap_or_a_wide_band_sets_it_in_%": 0, "mass_enhancement_by_DMFT": null, "electronic_heat_capacity_coefficient_γ_by_DMFT_per_formula_unit_in_mJ/(mol_K²)": null, "paramagnet's_largest_lasting_local_moment_along_one_axis_by_DMFT_in_μB": 3.7, "largest_instantaneous_local_moment_along_one_axis_by_DMFT_in_μB": 3.85}, "notes_on_the_results": {"notes": ["DFT+DMFT of the paramagnet at 600 K, by w2dynamics and TRIQS on Quantum ESPRESSO's PBEsol bands without spin. The p levels are lowered by a fixed U, from linear response in other compounds: 2 eV on Sb. The d shells have U from linear response and J at 70% of the free atom's: 5.6 and 0.76 eV for Mn; 8.3 and 0.93 eV for Ni. The double counting is fixed at the bands' own d counts, which holds the shells near those, in place of the density's feedback.", "The paramagnet has no gap. Within a few kT of the Fermi level it has 0.59 states per eV per atom, against 2.88 in the bands. Those states are 42% Mn d and 27% Ni d. It is a bad metal: at 600 K, electrons in all of Mn's d orbitals scatter off their moments too strongly to form quasiparticles, so no mass is given. The other states may still conduct well.", "Mn's d shell holds 5.84 electrons with its share of the bonds (6.03 in the bands), and that number fluctuates by ±0.69. Electrons in each orbital: eg 1.13 × 2; t₂g 1.19 × 3.", "Mn's moment is 3.85 μB at any instant, as a root mean square along one axis, and 3.72 μB of that lasts rather than being screened. Independent electrons with these occupations would have 1.56 μB at any instant. Its d states peak at about −1.6 and +0.8 eV from the Fermi level.", "Ni's d shell holds 9.02 electrons with its share of the bonds (8.94 in the bands), and that number fluctuates by ±0.63. Electrons in each orbital: t₂ 1.75 × 3; e 1.89 × 2.", "Ni's moment is 0.98 μB at any instant, as a root mean square along one axis, and 0.04 μB of that lasts rather than being screened. Independent electrons with these occupations would have 0.93 μB at any instant. Its d states peak at about −1.2 eV from the Fermi level. Peaks that lie over 1 eV away are rough, and may merge. A broad band may give none, though it holds many states. A lasting moment is the square root of the spin's correlation over an imaginary time of ħ/2kT. In a Fermi liquid it shrinks on cooling, and under about 0.15 μB it can't be told from zero."]}, "run_times": {"this_calculation": ["Quantum ESPRESSO, DFPT@PBEsol linear-response Hubbard U with its ground state (3 atoms, 2 perturbed atoms, coarse k- and q-meshes): 75 s on 16 vCPUs (AMD EPYC)."]}}